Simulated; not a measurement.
{"formula": "Mg2Hf3Ag2", "space_group": "Cmmm", "property": "Bader charges", "method": {"name": "r²SCAN, with Bader's analysis of the density", "program": "our DFT code", "known_error": "In our tests on over 100 crystals, our DFT code's and VASP's mean charges of an element differed by 0.01 e in the median, and by about 0.3 e at most, in perchlorates, where our DFT code's match a calculation with all the electrons."}, "notes": ["A Bader charge is not an oxidation state: in a salt it's usually smaller, and in an alloy it also counts how the atoms share the space.", "Our own script averages the atoms' charges, and gives any maximum of the density on a bond between two like atoms of a non-metal or metalloid to those atoms.", "Electrons between the atoms, as in an electride, count as an atom's unless the density has a maximum there.", "The values leave out spin–orbit coupling."], "values": {"mean_charges_e": {"Mg": 1.03, "Hf": 0.42, "Ag": -1.66}, "mean_basin_volumes_Å3": {"Mg": 13.4, "Hf": 20.0, "Ag": 29.5}}, "structure": {"cell": {"a": 3.253, "b": 27.925, "c": 3.213}, "sites": [["Mg", "4i", 0, 0.2023, 0], ["Hf", "2c", 0.5, 0, 0.5], ["Hf", "4i", 0, 0.0749, 0], ["Ag", "4j", 0, 0.3578, 0.5]], "relaxed_in": "r²SCAN", "starting_structure": "a calculated one from the Alexandria database"}, "ground_state": {"method": "r²SCAN", "program": "our DFT code", "energy_above_hull_meV_per_atom": 91, "magnetic_order": "none"}, "run_times": {"this_property": ["Our DFT code, r²SCAN single point with Bader charges (7 atoms, 675 k-points): 35 s on 4 vCPUs (AMD EPYC)."]}}